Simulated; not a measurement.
{"formula": "InVO4", "space_group": "Pnc2", "property": "spin–orbit splittings at the band edges", "method": {"name": "r²SCAN with spin–orbit coupling", "program": "dft", "known_error": "In our tests on 11 semiconductors with no atom heavier than tellurium, r²SCAN's split-off energies were typically 5% under the measured ones (in Carrier and Wei, arXiv:cond-mat/0403409), while its gaps are usually too narrow, and its spin splittings have had only one test against measurement (Sakano et al., arXiv:1205.3005)."}, "notes": ["The bands, and so the gap, were made self-consistent with spin–orbit coupling, with no atom moved.", "Coordinates of k are in the reciprocal axes of the conventional cell.", "The remaining notes are on the crystal's structure and ground state.", "In our tests on thirteen oxides of pentavalent V, the gap in r²SCAN was from 13% narrower than the measured one to 30% wider, and more often wider."], "values": {"r²SCAN_gap_without_the_coupling_eV": 2.57, "r²SCAN_gap_with_the_coupling_eV": 2.57, "valence_top_at": "near k = (0.21, 0, 0)", "conduction_bottom_at": "zone-boundary point k = (0, 0, 0.5)", "valence_spin_splitting_meV": 9, "conduction_spin_splitting_meV": 0}, "structure": {"cell": {"a": 4.983, "b": 4.666, "c": 5.879}, "sites": [["In", "2a", 0, 0, 0], ["V", "2b", 0.5, 0, 0.3796], ["O", "4c", 0.2053, 0.1985, 0.2897], ["O", "4c", 0.35, 0.7393, 0.057]], "relaxed_in": "r²SCAN", "starting_structure": "a calculated one from the Alexandria database"}, "ground_state": {"method": "r²SCAN", "program": "dft", "energy_above_hull_meV_per_atom": 60, "magnetic_order": "none"}, "notes_on_the_results": {"notes": ["Without the coupling, neither edge is a threefold level that lies clear of the other bands, so no split-off energy is given.", "Spins at the valence edge: the band's two branches lie 9.5 meV apart. The edge is a valley away from the k-points at which time reversal makes them meet, so it has no linear coefficient.", "Spins at the conduction edge: the band's two branches lie within 1 meV of each other. At the zone-boundary point k = (0, 0, 0.5) the level is fourfold, or nearly, so no one linear coefficient describes it.", "The remaining notes are on the crystal's structure and ground state.", "The crystal lies 60 meV per atom above another structure of this formula, a measured one (COD 2106117) in space group Cmcm."]}, "run_times": {"this_property": ["r²SCAN+SOC single point with band energies (12 atoms, 72 k-points, with a search for the band edges over many further k-points): 21 s on 16 vCPUs (AMD EPYC)."]}}